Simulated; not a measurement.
{"formula": "Sr2InSnSe5", "space_group": "Cmc2_1", "property": "orbital make-up of the electronic states", "method": {"name": "r²SCAN+rVV10, with Löwdin's projections of the states", "program": "our DFT code", "known_error": "In our tests on 61 crystals, our DFT code and VASP agreed within 0.05 eV on a centre and 1 point on a share nine times in ten, but another choice of orbitals often changes a share by 10 to 60% of itself, and typically moves a centre by 0.1 eV, or by 0.3 for an early metal's d and 0.7 for a metal's p."}, "notes": ["Our DFT code projects the states on free atoms' orbitals, made orthogonal by Löwdin's method, and our own script averages over energy, so counts and shares are approximate.", "A shell's centre is the mean energy of the middle 80% of its filled states, over all its element's atoms, and its marks are the means around their 10% and 90% points. Its count includes its share of the bonds, so a formally empty shell has one too.", "Energies are from the Fermi level, and states are counted down to −17 eV. A shell may have gaps between its marks, so its centre is a mean and needn't be a level. Weight in a distant band can pull a mark far out, and the centre too.", "Densities of states are of both spins, and are converged to about 5%, except beside narrow peaks and in dips. Those at the Fermi level are averaged over about 0.1 eV, so beside a steep edge they take in its tail.", "The rest of the states lies in shells that aren't named, such as most elements' outer s, or in no orbital, as between the atoms. Most metals' empty p shells aren't projected on, so their neighbours' counts and shares take in part of that weight.", "The empty d shell of Sr is projected on for the shares, and not for the counts.", "The d shell of Sr is wide enough to take in part of the neighbours' states, so its weight at the Fermi level can be too high.", "These states are calculated without spin–orbit coupling, which would split In 5p, Se 4p and Sn 5p."], "structure": {"cell": {"a": 4.165, "b": 18.614, "c": 12.763}, "sites": [["Sr", "4a", 0, 0.1097, 0], ["Sr", "4a", 0, 0.127, 0.3695], ["In", "4a", 0, 0.4392, 0.2322], ["Sn", "4a", 0, 0.2218, 0.6542], ["Se", "4a", 0, 0.0478, 0.6141], ["Se", "4a", 0, 0.2782, 0.0052], ["Se", "4a", 0, 0.3066, 0.3115], ["Se", "4a", 0, 0.3629, 0.6805], ["Se", "4a", 0, 0.4975, 0.9077]], "relaxed_in": "r²SCAN+rVV10", "starting_structure": "a calculated one from the Alexandria database"}, "values": {"filled_shells": {"In 5s": {"electrons_per_atom": 1.0, "centre_eV": -6.81, "lower_mark_eV": -13.4, "upper_mark_eV": -4.2}, "In 5p": {"electrons_per_atom": 1.6, "centre_eV": null, "lower_mark_eV": null, "upper_mark_eV": -2.1}, "Sn 5s": {"electrons_per_atom": 1.6, "centre_eV": -6.34, "lower_mark_eV": -10.5, "upper_mark_eV": -0.3}, "Sn 5p": {"electrons_per_atom": 1.9, "centre_eV": null, "lower_mark_eV": null, "upper_mark_eV": -2.2}, "Se 4p": {"electrons_per_atom": 4.9, "centre_eV": -2.68, "lower_mark_eV": -5.0, "upper_mark_eV": -1.4}}, "states_at_the_fermi_level_per_eV_per_atom": 0.43, "mean_states_per_eV_per_atom_in_ranges_from_the_fermi_level": {"−1.5 to 0 eV": 0.24, "−0.3 to 0 eV": 0.29, "0 to 0.3 eV": 0.28, "0 to 1.5 eV": 0.08}, "shares_at_the_fermi_level_percent": {"Se 4p": 56, "Sn 5s": 27, "Sr 4d": 5, "Sn 5p": 4, "In 5s": 2, "In 5p": 2, "the rest": 4}, "states_at_the_fermi_level_per_eV_per_atom_of_its_element": {"Sr 4d": 0.1, "In 5s": 0.072, "In 5p": 0.066, "Sn 5s": 1.03, "Sn 5p": 0.16, "Se 4p": 0.43}}, "ground_state": {"method": "r²SCAN+rVV10", "program": "our DFT code", "energy_above_hull_meV_per_atom": 39, "magnetic_order": "none"}, "notes_on_the_results": {"notes": ["Part of In 5p lies far down, among the s bands, which pull its lower mark down to −13.2 eV, and can pull its centre too, which comes out at −6.12 eV, so neither is given as a value.", "Part of Sn 5p lies far down, among the s bands, which pull its lower mark down to −13.0 eV, and can pull its centre too, which comes out at −4.89 eV, so neither is given as a value.", "Within 1.5 eV of the Fermi level the density of states, per eV and atom and averaged over about 0.1 eV, is highest (1.01) at the lower end of that range. Unaveraged, it is under 0.002, as in a gap or a very light band, from about +0.63 to +1.03 eV."]}, "run_times": {"this_property": ["Our DFT code, r²SCAN+rVV10 single point with density of states, 2 runs (18 atoms, 243 k-points, 1,536-point k-mesh for the density of states): 5.6 to 6.0 min each on 16 vCPUs (AMD EPYC).", "Of these, the runs added for the analysis of the shells (methods run: r²SCAN+rVV10) used 96 vCPU-minutes.", "Of these, the runs added for the analysis of the Fermi level (methods run: r²SCAN+rVV10) used 90 vCPU-minutes.", "A calculation may also rest on runs that weren't added for it."]}}